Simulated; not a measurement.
{"material": "amorphous Ge₃₁As₁₃Te₄₄Se₁₂", "family": "selector and phase-change alloys", "design": {"base": "Te", "second": "Se", "second_percent": 12, "third": "Ge", "third_percent": 31, "fourth": "As", "fourth_percent": 13}, "nominal_atomic_percent": {"As": 13.0, "Ge": 31.0, "Se": 12.0, "Te": 44.0}, "method": "A learned potential (a NEP) cooled 6 melts of about 100 atoms (starting temperature 1200 K) at 0.7 K/ps, under 0.3 GPa, and another, PET-MAD, annealed them. r²SCAN+rVV10 then relaxed each glass's atoms and volume at 0 K. The melts were cooled under a load, which was chosen to bring six trial glasses near their measured densities. So fast a quench leaves more disorder than a real glass has, and the composition may really crystallise or unmix. The cells were relaxed in r²SCAN+rVV10 at one k-point, without spin, first by VASP and then more tightly by our DFT code, which moved a cell's atoms by up to 0.19 Å. The density, the neighbours, the spectrum and HSE06's levels are our DFT code's, of the cells as it left them. The moduli, the formation energy and any dielectric constant are VASP's, of the cells as VASP had left them. A cell counts as relaxed if no force is over 0.15 eV/Å. A learned potential proposes how the ions follow a strain or a field, and directions in which it slides are pinned. That can leave one cell's modulus a fifth too high. The moduli are Voigt's averages, an upper bound. Neighbours are counted within 0.4 Å of the sum of their covalent radii but not across four-membered rings, and their means are over the atoms. The mean bond length averages each kind of bond's median. The formation energy is from the elements' crystals and molecules, whose runs had their own cutoff and k-meshes, with no correction. The electrons' responses are plain r²SCAN's. The spectrum is our DFT code's, of independent electrons on a 2×2×2 mesh, with the empty bands raised by HSE06's shift. Tauc's line is fitted where α is 100,000 to 400,000 per cm. The index is at 1550 nm, from that spectrum alone. The index leaves out the defects' absorption, below the Tauc gap or under 0.25 eV in r²SCAN. From that cut up to the foot of the range of Tauc's fit, or to 0.2 eV above the cut if that is higher, ε₂ is capped by a curve of Tauc's form, (1 − cut/E)², which is scaled to meet the spectrum there, so that ε₂ falls to zero with no step. That shape is a choice. The index's standard error holds the cut and the cap still. A nearly gapless cell's index can be a fifth from the others'. In plain r²SCAN the mean gap of the cells is 0.40 eV at Γ, but 0.18 eV on the spectrum's mesh, so a gap at Γ can overstate a cell's band gap.", "check_against_measurements": {"summary": "Against measurements on chalcogenide films and glasses, this method's mean error, and its root-mean-square error in a change, were: density 3% low and 4% (32 cases, and 1 with no value); Young's modulus 14% low and 20% (32 cases); index 7% high and 11% (18 cases); dielectric constant κ 4% high and 24% (8 cases, and 2 with no value); Tauc gap 22% low and 29% (27 cases). Over amorphous materials of all sorts, they were 1% high and 2% for 50 bond lengths, and 1% high and 13% for 53 coordination numbers. Between like materials the Tauc gap did no better than predicting no change. There were too few cases to judge dielectric constant κ. No formation energy or thermal conductivity was compared. The check didn't have the cap on the spectrum, or our DFT code's relaxation, spectra and levels, so the errors with those are untested.", "properties": {"density": {"bar": "met", "least_change_taken_as_resolved": "10%"}, "Young's modulus": {"bar": "missed, with an error in a change of 20%, against a bar of 13% and 44% for predicting no change", "least_change_taken_as_resolved": "22%"}, "refractive index": {"bar": "missed, with an error in a change of 11%, against a bar of 3.5% and 22% for predicting no change", "least_change_taken_as_resolved": "13%"}, "mean bond length": {"bar": "missed, with an error in a change of 2.7% among films, against a bar of 2% and 22% for predicting no change", "least_change_taken_as_resolved": "4%"}, "mean coordination number": {"bar": "missed, with an error in a change of 13% (15% among films), against a bar of 10% and 69% for predicting no change", "least_change_taken_as_resolved": "17%"}}, "failed": {"Tauc gap, between like materials": "an error in a change of 29%, against a bar of 9% and 24% for predicting no change"}}, "density_g_per_cm3": {"mean": 5.205, "standard_error": 0.027, "cells": 6}, "youngs_modulus_gpa": null, "refractive_index": {"mean": 4.038, "standard_error": 0.029, "cells": 6}, "static_dielectric_constant": {"mean": 20.901, "standard_error": 1.562, "cells": 2}, "tauc_gap_ev": {"mean": 0.659, "standard_error": 0.036, "cells": 6}, "mean_coordination": {"mean": 2.76, "standard_error": 0.007, "cells": 6}, "mean_bond_length_angstrom": {"mean": 2.586, "standard_error": 0.001, "cells": 6}, "formation_energy_ev_per_atom": {"mean": 0.023, "standard_error": 0.003, "cells": 6}, "reuss_lower_bound_on_youngs_modulus_gpa": null, "neighbours": {"As": {"As": {"number": 0.795, "median_distance_angstrom": 2.482}, "Ge": {"number": 0.833, "median_distance_angstrom": 2.494}, "Se": {"number": 0.179, "median_distance_angstrom": 2.416}, "Te": {"number": 1.192, "median_distance_angstrom": 2.647}}, "Ge": {"As": {"number": 0.349, "median_distance_angstrom": 2.494}, "Ge": {"number": 0.419, "median_distance_angstrom": 2.538}, "Se": {"number": 0.715, "median_distance_angstrom": 2.398}, "Te": {"number": 2.237, "median_distance_angstrom": 2.648}}, "Se": {"As": {"number": 0.194, "median_distance_angstrom": 2.416}, "Ge": {"number": 1.847, "median_distance_angstrom": 2.398}}, "Te": {"As": {"number": 0.352, "median_distance_angstrom": 2.647}, "Ge": {"number": 1.576, "median_distance_angstrom": 2.648}, "Te": {"number": 0.273, "median_distance_angstrom": 2.79}}}, "spectrum": {"note": "Near and below the gap it includes the defect states that so fast a quench leaves. There one cell's transition can dominate, and so coarse a mesh can exaggerate it.", "photon_energy_ev": [0.2, 0.7, 1.2, 1.7, 2.2, 2.7, 3.2, 3.7], "epsilon_2": [0.0, 3.185, 5.781, 9.305, 11.757, 12.42, 12.675, 12.617]}, "each_cells_hse06_gap_between_levels_at_gamma_ev": [0.993, 0.487, 0.459, 0.689, 0.514, 0.394], "hse06_shift_of_the_spectrum_ev": 0.312, "each_cells_refractive_index": [3.998, 4.169, 4.064, 3.971, 4.006, 4.021], "notes_on_the_results": {"why_null": "Values of youngs_modulus_gpa and reuss_lower_bound_on_youngs_modulus_gpa that aren't known to be sound are left out.", "remarks": ["Cell 2 gave no response to a field. As VASP had left it, its gap in r²SCAN is under 0.25 eV, which is too narrow for a finite field.", "Cell 3 gave no response to a field. As VASP had left it, its gap in r²SCAN is under 0.25 eV, which is too narrow for a finite field.", "HSE06's highest filled and lowest empty levels at Γ may be a defect's.", "HSE06's shift is how much further apart it puts the six levels on each side of the gap, on average, than r²SCAN does.", "Tauc's line is fitted to the cells' mean r²SCAN spectrum of independent electrons, raised by HSE06's shift, where α is 100,000 to 400,000 cm⁻¹.", "The cells that have a spectrum have a mean density of 5.205 g/cm³.", "These cells' mean spectrum absorbs at the index's wavelength (α is about 30,000 cm⁻¹, before any cap), so that figure is the real part.", "The index depends on the place and the shape of its cut. With a linear ramp from 0.2 eV below the cut to 0.2 eV above it, in place of the cap, it would be 4.077."]}, "run_times": ["melt and quench on a learned NEP in LAMMPS, and an anneal on PET-MAD-S 1.6, 6 runs (97 to 103 atoms): 847 to 1,373 s each on 4 vCPUs (AMD EPYC).", "r²SCAN+rVV10 relaxation in our DFT code, 6 runs (97 to 103 atoms): 97 to 148 s each on 8 vCPUs (AMD EPYC).", "r²SCAN optical spectrum and HSE06 levels in our DFT code, 6 runs (97 to 103 atoms): 128 to 193 s each on 16 vCPUs (AMD EPYC, Intel Xeon)."]}